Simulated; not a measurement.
{"formula": "Li3SmBi2", "space_group": "P-3m1", "property": "Bader charges", "method": {"name": "r²SCAN, with Bader's analysis of the density", "program": "our DFT code", "known_error": "In our tests on ten compounds of lanthanides with 4f in the core, our DFT code's charge on the lanthanide was 0.03 to 0.08 e higher than VASP's, and no other element's differed by more."}, "notes": ["A Bader charge is not an oxidation state: in a salt it's usually smaller, and in an alloy it also counts how the atoms share the space.", "Our own script averages the atoms' charges, and gives any maximum of the density on a bond between two like atoms of a non-metal or metalloid to those atoms.", "Electrons between the atoms, as in an electride, count as an atom's unless the density has a maximum there.", "The values leave out spin–orbit coupling.", "The remaining notes are on the crystal's structure and ground state.", "Sm is calculated as trivalent, with its 4f electrons held in the core, so their moment and levels are left out. Its PAW file is pslibrary's, regenerated with an added f projector that was set by agreement with VASP.", "The ground state's values with spin–orbit coupling are our DFT code's without it, plus the changes that VASP finds in r²SCAN, since our DFT code can't add it with our PAW files that hold 4f electrons in the core."], "caution": "The crystal's structure or ground state is in some doubt; see the notes after the results.", "values": {"mean_charges_e": {"Li": 0.86, "Sm": 1.58, "Bi": -2.08}, "mean_basin_volumes_Å3": {"Li": 4.0, "Sm": 21.9, "Bi": 52.9}}, "structure": {"cell": {"a": 4.663, "c": 7.409}, "sites": [["Li", "1a", 0, 0, 0], ["Li", "2d", "1/3", "2/3", 0.1469], ["Sm", "1b", 0, 0, 0.5], ["Bi", "2d", "1/3", "2/3", 0.7508]], "relaxed_in": "r²SCAN", "starting_structure": "a measured one from the Crystallography Open Database"}, "ground_state": {"method": "r²SCAN", "program": "our DFT code", "energy_above_hull_meV_per_atom": 0, "magnetic_order_without_4f_moments": "none"}, "notes_on_the_results": {"notes": ["The remaining notes are on the crystal's structure and ground state.", "The ground state's bands, in r²SCAN, touch or overlap only slightly, and that functional can close a real gap."]}, "run_times": {"this_property": ["Our DFT code, r²SCAN single point with Bader charges (6 atoms, 756 k-points): 10 s on 4 vCPUs (AMD EPYC)."]}}